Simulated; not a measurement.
{"formula": "Mg3In2Se6", "space_group": "R3", "property": "Seebeck coefficient against doping and temperature", "of": {"carriers": "electrons"}, "method": {"name": "Boltzmann equation at a constant relaxation time, on r²SCAN's bands with spin–orbit coupling and without rVV10", "program": "The DFT code and BoltzTraP2 26.3.1", "known_error": "In our only tests with gaps over 1 eV in r²SCAN, on three oxides and TiCoSb, whose gaps reach 2.2 eV, it fell short of all 14 measured coefficients, typically by a third."}, "notes": ["BoltzTraP2 interpolated the bands from 110 k-points that symmetry leaves distinct, and misses further points near the edges by about 1 meV.", "Each mass is that of one parabolic band with as many electrons and the same conductivity or Seebeck coefficient.", "The values without an axis are for grains of all orientations side by side.", "While one sign of carrier conducts, the coefficient depends on how the relaxation time changes with energy, and not on its length. The second set of values has scattering in proportion to the density of states, which in doped crystals missed measurements by more, nearly always falling short, and sometimes had the wrong sign.", "The highest power factor is sought among the dopings of 10¹⁷ to 10²¹ per cm³ that give the coefficient the carriers' own sign, and leave the Fermi level within 0.5 eV of the gap.", "Doping only moves the Fermi level in the static crystal's bands, which is crude at 10²¹ per cm³. Phonon drag and polarons are left out, and whether the crystal can be so doped or so heated isn't calculated.", "The remaining notes are on the crystal's structure and ground state.", "The gap in r²SCAN+rVV10 is typically 20 to 30% too narrow, by our tests."], "caution": "Some of these results are doubtful; see the notes after them.", "values": {"net_doping_per_cm3": [1e+18, 1e+19, 1e+20, 1e+21], "seebeck_coefficient_microvolt_per_K": {"300 K": [-293, -121, -33, null], "600 K": [-385, -198, -66, null], "900 K": [-442, -250, -97, null]}, "seebeck_coefficient_with_scattering_by_density_of_states_microvolt_per_K": {"300 K": [-241, -81, -10, null], "600 K": [-328, -144, -24, null], "900 K": [-380, -189, -41, null]}, "seebeck_coefficient_by_axis_microvolt_per_K": {"a": {"300 K": [-294, -122, -34, null], "600 K": [-386, -198, -67, null], "900 K": [-443, -251, -97, null]}, "c": {"300 K": [-292, -120, -32, null], "600 K": [-383, -196, -64, null], "900 K": [-440, -248, -95, null]}}, "conductivity_over_relaxation_time_1e18_per_ohm_m_s": {"300 K": [0.13, 1.2, 9.3, null], "600 K": [0.12, 1.1, 9.0, null], "900 K": [0.11, 1.1, 8.6, null]}, "conductivity_over_relaxation_time_by_axis_1e18_per_ohm_m_s": {"a": {"300 K": [0.14, 1.3, 10, null], "600 K": [0.13, 1.2, 9.8, null], "900 K": [0.12, 1.1, 9.4, null]}, "c": {"300 K": [0.11, 1.0, 7.6, null], "600 K": [0.1, 0.96, 7.4, null], "900 K": [0.091, 0.88, 7.0, null]}}, "undoped_seebeck_coefficient_microvolt_per_K": {"900 K": -664}, "undoped_seebeck_coefficient_with_scattering_by_density_of_states_microvolt_per_K": {"900 K": -828}, "undoped_seebeck_coefficient_by_axis_microvolt_per_K": {"a": {"900 K": -809}, "c": {"900 K": -372}}, "undoped_conductivity_over_relaxation_time_1e18_per_ohm_m_s": {"900 K": 0.0006}, "undoped_conductivity_over_relaxation_time_by_axis_1e18_per_ohm_m_s": {"a": {"900 K": 0.0006}, "c": {"900 K": 0.0006}}, "undoped_carriers_of_each_sign_per_cm3": {"900 K": 4900000000000000.0}, "fermi_level_above_the_conduction_band_bottom_eV": {"300 K": [-0.02, 0.07, 0.31, null], "600 K": [-0.1, 0.04, 0.3, null], "900 K": [-0.21, -0.01, 0.28, null]}, "conductivity_mass_in_electron_masses": {"300 K": [0.22, 0.23, 0.3, null], "600 K": [0.24, 0.25, 0.31, null], "900 K": [0.26, 0.27, 0.33, null]}, "seebeck_mass_in_electron_masses": {"300 K": [0.21, 0.21, 0.24, null], "600 K": [0.22, 0.22, 0.24, null], "900 K": [0.22, 0.23, 0.25, null]}, "highest_power_factor_over_relaxation_time_1e10_W_per_m_K2_s": {"300 K": 1.8, "600 K": 4.9, "900 K": 8.6}, "doping_at_that_power_factor_per_cm3": {"300 K": 8e+18, "600 K": 2e+19, "900 K": 4e+19}, "seebeck_coefficient_at_that_power_factor_microvolt_per_K": {"300 K": -136, "600 K": -136, "900 K": -142}, "gap_of_these_bands_eV": 1.5}, "structure": {"cell": {"a": 7.226, "c": 20.198}, "sites": [["Mg", "9b", 0.0021, 0.3171, 0], ["In", "3a", 0, 0, 0.1636], ["In", "3a", 0, 0, 0.4993], ["Se", "3a", 0, 0, 0.2941], ["Se", "3a", 0, 0, 0.6287], ["Se", "3a", 0, 0, 0.9525], ["Se", "9b", 0.0223, 0.3542, 0.4614]], "relaxed_in": "r²SCAN+rVV10", "starting_structure": "a calculated one, made by putting other elements into a structure from the Materials Project or the Crystallography Open Database and relaxing it with the learned potential PET-OMat"}, "ground_state": {"method": "r²SCAN+rVV10", "program": "dft", "energy_above_hull_meV_per_atom": 39, "magnetic_order": "none"}, "notes_on_the_results": {"notes": ["The bands have a gap of 1.50 eV, against a gap of 1.53 eV without spin–orbit coupling.", "Within 0.3 eV of their bottom, the conduction bands have minima at Γ (one valley).", "The undoped values hang on the gap, and the coefficient above all on the assumption that electrons and holes have the same relaxation time. At 900 K they hold only for a perfect crystal, since a real one's defects can outnumber so few carriers. At 900 K the coefficient can be tens of μV/K off, since the sums count no state over 18 kT from the Fermi level. At 300 and 600 K the gap is too wide for the sums to give them.", "A null Seebeck coefficient at one doping is where the Fermi level would lie over 0.5 eV beyond the gap, which wasn't calculated."]}, "run_times": {"this_property": ["r²SCAN single point, 2 runs (11 atoms): 13 s (50 k-points) and 22 s (5×5×5 k-mesh) on 4 vCPUs (AMD EPYC).", "r²SCAN single point with band energies, 2 runs (11 atoms, 50 k-points): 13 s (bands at 3 k-points) and 26 s (bands at 36 k-points) on 4 vCPUs (AMD EPYC).", "r²SCAN+SOC single point with band energies, 3 runs (11 atoms, 50 k-points): from 33 s (bands at 23 k-points) to 48 s (bands at 38 k-points) on 16 vCPUs, summing to 2.0 min.", "BoltzTraP2, band interpolation and Boltzmann transport (11 atoms, 16 bands, 110 irreducible k-points): 4 s on 4 vCPUs (Intel Xeon).", "BoltzTraP2, band interpolation and search for valleys (11 atoms, 16 bands, 110 irreducible k-points): 2 s on 4 vCPUs (Intel Xeon).", "Together these used 38 vCPU-minutes."]}}